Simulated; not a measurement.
{"formula": "Ca2CuAg", "space_group": "P2_1/m", "property": "Bader charges", "method": {"name": "r²SCAN, with Bader's analysis of the density", "program": "our DFT code", "known_error": "In our tests on over 100 crystals, our DFT code's and VASP's mean charges of an element differed by 0.01 e in the median, and by about 0.3 e at most, in perchlorates, where our DFT code's match a calculation with all the electrons."}, "notes": ["A Bader charge is not an oxidation state: in a salt it's usually smaller, and in an alloy it also counts how the atoms share the space.", "Our own script averages the atoms' charges, and gives any maximum of the density on a bond between two like atoms of a non-metal or metalloid to those atoms.", "Electrons between the atoms, as in an electride, count as an atom's unless the density has a maximum there."], "structure": {"cell": {"a": 5.894, "b": 4.396, "c": 8.334, "beta": 110.56}, "sites": [["Ca", "2e", 0.2075, 0.25, 0.4264], ["Ca", "2e", 0.7187, 0.25, 0.9315], ["Cu", "2e", 0.1537, 0.25, 0.7838], ["Ag", "2e", 0.6474, 0.25, 0.2823]], "relaxed_in": "r²SCAN", "starting_structure": "a calculated one from the Alexandria database"}, "values": {"mean_charges_e": {"Ca": 1.33, "Cu": -1.22, "Ag": -1.43}, "mean_basin_volumes_Å3": {"Ca": 16.3, "Cu": 31.8, "Ag": 36.7}}, "ground_state": {"method": "r²SCAN", "program": "our DFT code", "energy_above_hull_meV_per_atom": 19, "magnetic_order": "none"}, "run_times": {"this_property": ["Our DFT code, r²SCAN single point with Bader charges (8 atoms, 480 k-points): 12 s on 16 vCPUs (AMD EPYC)."]}}